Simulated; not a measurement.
{"series": "recombinative desorption, as the strain changes (reaction: H* + H* → H₂(g); crystal: Ge; face: (001)-2×1; cover of the other sites: H; with one atom from each of two neighbouring top atoms that aren't dimerised (GeH–H and GeH–H))", "what_changes": "the strain", "about": "These values are gathered from the members' own records, and the series may have further members that aren't given here. A pair of members is compared in the methods that have both. The methods disagree on it if two put it in opposite orders, each by more than any stated margin, and it's otherwise too close to tell if one is within that margin. Signs are counted likewise. A percentage is null where the mean size is within the margin. Agreement between methods doesn't show that they're right.", "quantities": [{"quantity": "the barrier from the lowest earlier minimum on the surface to the saddle, in eV", "methods_and_checks": ["Plane-wave PAW DFT on slabs in the DFT code, with no zero-point terms. A learned potential proposed the structures, r²SCAN+rVV10 converged them, and any other method is a single point on those. This sort of step missed our check against measurements. Against 6 measured barriers to the desorption of H₂ from Si, Ge and diamond, and of HCl and HBr from Ge, with zero-point terms added and the lowest of our mechanisms for each, r²SCAN+rVV10 was off by 0.33 eV on average (15% of their mean size), and too high in 4. On the same structures the error was 0.34 eV (15%) in HSE06-D3(BJ), 0.43 eV (19%) in rev-vdW-DF2, 0.49 eV (21%) in RPBE. Of 8 differences over 0.3 eV between those cases, r²SCAN+rVV10 had the right sign in 8, and was off by 0.63 eV (39%) on average. Most of the references rest on desorption peaks with an assumed prefactor, and are uncertain by about 15%. The largest misses, on diamond, are each for one mechanism. RPBE has no dispersion term, so can put a state that dispersion binds, as it does a large adsorbed molecule, far too high. The methods' agreement is therefore also counted without it. A value “on a cluster” is a hybrid's on the slab, corrected to the named method on a cluster that is cut from it, and so isn't independent of that hybrid's."], "members": [{"member": "strained by −3.0% in its plane", "r²SCAN+rVV10": 2.13, "HSE06-D3(BJ)": 2.16, "rev-vdW-DF2": 1.88, "RPBE": 1.88}, {"member": "strained by −1.5% in its plane", "r²SCAN+rVV10": 2.11, "HSE06-D3(BJ)": 2.14, "rev-vdW-DF2": 1.87, "RPBE": 1.87}, {"member": "none", "r²SCAN+rVV10": 2.08, "HSE06-D3(BJ)": 2.12, "rev-vdW-DF2": 1.83, "RPBE": 1.84}, {"member": "strained by +1.5% in its plane", "r²SCAN+rVV10": 2.05, "HSE06-D3(BJ)": 2.09, "rev-vdW-DF2": 1.8, "RPBE": 1.82}], "agreement": {"margin": 0.03, "all methods but RPBE": {"on_each_member's_sign": {"agree": 4, "disagree": 0}, "on_each_pair's_order": {"agree": 3, "disagree": 0, "too_close_to_tell": 3}}, "all methods": {"on_each_member's_sign": {"agree": 4, "disagree": 0}, "on_each_pair's_order": {"agree": 3, "disagree": 0, "too_close_to_tell": 3}}, "HSE06-D3(BJ) against r²SCAN+rVV10": {"on_each_member's_sign": {"agree": 4, "disagree": 0}, "on_each_pair's_order": {"agree": 3, "disagree": 0, "too_close_to_tell": 3}, "mean_difference": 0.035, "mean_absolute_difference_as_percent_of_the_mean_size": 1.7, "mean_absolute_difference_in_changes_between_members_as_percent_of_their_mean_size": 14.8}, "rev-vdW-DF2 against r²SCAN+rVV10": {"on_each_member's_sign": {"agree": 4, "disagree": 0}, "on_each_pair's_order": {"agree": 3, "disagree": 0, "too_close_to_tell": 3}, "mean_difference": -0.247, "mean_absolute_difference_as_percent_of_the_mean_size": 11.8, "mean_absolute_difference_in_changes_between_members_as_percent_of_their_mean_size": 11.1}, "RPBE against r²SCAN+rVV10": {"on_each_member's_sign": {"agree": 4, "disagree": 0}, "on_each_pair's_order": {"agree": 3, "disagree": 0, "too_close_to_tell": 3}, "mean_difference": -0.24, "mean_absolute_difference_as_percent_of_the_mean_size": 11.5, "mean_absolute_difference_in_changes_between_members_as_percent_of_their_mean_size": 22.2}}}, {"quantity": "the largest rise on the whole way from the reactants to the products, any desorption included, in eV", "methods_and_checks": ["Plane-wave PAW DFT on slabs in the DFT code, with no zero-point terms. A learned potential proposed the structures, r²SCAN+rVV10 converged them, and any other method is a single point on those. This sort of step missed our check against measurements. Against 6 measured barriers to the desorption of H₂ from Si, Ge and diamond, and of HCl and HBr from Ge, with zero-point terms added and the lowest of our mechanisms for each, r²SCAN+rVV10 was off by 0.33 eV on average (15% of their mean size), and too high in 4. On the same structures the error was 0.34 eV (15%) in HSE06-D3(BJ), 0.43 eV (19%) in rev-vdW-DF2, 0.49 eV (21%) in RPBE. Of 8 differences over 0.3 eV between those cases, r²SCAN+rVV10 had the right sign in 8, and was off by 0.63 eV (39%) on average. Most of the references rest on desorption peaks with an assumed prefactor, and are uncertain by about 15%. The largest misses, on diamond, are each for one mechanism. RPBE has no dispersion term, so can put a state that dispersion binds, as it does a large adsorbed molecule, far too high. The methods' agreement is therefore also counted without it. A value “on a cluster” is a hybrid's on the slab, corrected to the named method on a cluster that is cut from it, and so isn't independent of that hybrid's."], "members": [{"member": "strained by −3.0% in its plane", "r²SCAN+rVV10": 2.13, "HSE06-D3(BJ)": 2.16, "rev-vdW-DF2": 1.88, "RPBE": 1.88}, {"member": "strained by −1.5% in its plane", "r²SCAN+rVV10": 2.11, "HSE06-D3(BJ)": 2.14, "rev-vdW-DF2": 1.87, "RPBE": 1.87}, {"member": "none", "r²SCAN+rVV10": 2.08, "HSE06-D3(BJ)": 2.12, "rev-vdW-DF2": 1.83, "RPBE": 1.84}, {"member": "strained by +1.5% in its plane", "r²SCAN+rVV10": 2.05, "HSE06-D3(BJ)": 2.09, "rev-vdW-DF2": 1.8, "RPBE": 1.82}], "agreement": {"margin": 0.03, "all methods but RPBE": {"on_each_member's_sign": {"agree": 4, "disagree": 0}, "on_each_pair's_order": {"agree": 3, "disagree": 0, "too_close_to_tell": 3}}, "all methods": {"on_each_member's_sign": {"agree": 4, "disagree": 0}, "on_each_pair's_order": {"agree": 3, "disagree": 0, "too_close_to_tell": 3}}, "HSE06-D3(BJ) against r²SCAN+rVV10": {"on_each_member's_sign": {"agree": 4, "disagree": 0}, "on_each_pair's_order": {"agree": 3, "disagree": 0, "too_close_to_tell": 3}, "mean_difference": 0.035, "mean_absolute_difference_as_percent_of_the_mean_size": 1.7, "mean_absolute_difference_in_changes_between_members_as_percent_of_their_mean_size": 14.8}, "rev-vdW-DF2 against r²SCAN+rVV10": {"on_each_member's_sign": {"agree": 4, "disagree": 0}, "on_each_pair's_order": {"agree": 3, "disagree": 0, "too_close_to_tell": 3}, "mean_difference": -0.247, "mean_absolute_difference_as_percent_of_the_mean_size": 11.8, "mean_absolute_difference_in_changes_between_members_as_percent_of_their_mean_size": 11.1}, "RPBE against r²SCAN+rVV10": {"on_each_member's_sign": {"agree": 4, "disagree": 0}, "on_each_pair's_order": {"agree": 3, "disagree": 0, "too_close_to_tell": 3}, "mean_difference": -0.24, "mean_absolute_difference_as_percent_of_the_mean_size": 11.5, "mean_absolute_difference_in_changes_between_members_as_percent_of_their_mean_size": 22.2}}}, {"quantity": "the reaction energy, in eV", "methods_and_checks": ["Plane-wave PAW DFT on slabs in the DFT code, with no zero-point terms. A learned potential proposed the structures, r²SCAN+rVV10 converged them, and any other method is a single point on those. This sort of step missed our check against measurements. Against 6 measured barriers to the desorption of H₂ from Si, Ge and diamond, and of HCl and HBr from Ge, with zero-point terms added and the lowest of our mechanisms for each, r²SCAN+rVV10 was off by 0.33 eV on average (15% of their mean size), and too high in 4. On the same structures the error was 0.34 eV (15%) in HSE06-D3(BJ), 0.43 eV (19%) in rev-vdW-DF2, 0.49 eV (21%) in RPBE. Of 8 differences over 0.3 eV between those cases, r²SCAN+rVV10 had the right sign in 8, and was off by 0.63 eV (39%) on average. Most of the references rest on desorption peaks with an assumed prefactor, and are uncertain by about 15%. The largest misses, on diamond, are each for one mechanism. RPBE has no dispersion term, so can put a state that dispersion binds, as it does a large adsorbed molecule, far too high. The methods' agreement is therefore also counted without it. A value “on a cluster” is a hybrid's on the slab, corrected to the named method on a cluster that is cut from it, and so isn't independent of that hybrid's."], "members": [{"member": "strained by −3.0% in its plane", "r²SCAN+rVV10": -0.06, "HSE06-D3(BJ)": -0.02, "rev-vdW-DF2": -0.14, "RPBE": -0.34, "ωB97M-V on a cluster": 0.03}, {"member": "strained by −1.5% in its plane", "r²SCAN+rVV10": -0.04, "HSE06-D3(BJ)": 0.0, "rev-vdW-DF2": -0.12, "RPBE": -0.31, "ωB97M-V on a cluster": 0.04}, {"member": "none", "r²SCAN+rVV10": -0.02, "HSE06-D3(BJ)": 0.02, "rev-vdW-DF2": -0.12, "RPBE": -0.29, "ωB97M-V on a cluster": 0.06}, {"member": "strained by +1.5% in its plane", "r²SCAN+rVV10": -0.01, "HSE06-D3(BJ)": 0.03, "rev-vdW-DF2": -0.11, "RPBE": -0.27, "ωB97M-V on a cluster": 0.08}], "agreement": {"margin": 0.03, "all methods but RPBE and ωB97M-V on a cluster": {"on_each_member's_sign": {"agree": 0, "disagree": 0, "too_close_to_tell": 4}, "on_each_pair's_order": {"agree": 0, "disagree": 0, "too_close_to_tell": 6}}, "all methods": {"on_each_member's_sign": {"agree": 0, "disagree": 3, "too_close_to_tell": 1}, "on_each_pair's_order": {"agree": 0, "disagree": 0, "too_close_to_tell": 6}}, "HSE06-D3(BJ) against r²SCAN+rVV10": {"on_each_member's_sign": {"agree": 0, "disagree": 0, "too_close_to_tell": 4}, "on_each_pair's_order": {"agree": 2, "disagree": 0, "too_close_to_tell": 4}, "mean_difference": 0.04, "mean_absolute_difference_as_percent_of_the_mean_size": 123.1, "mean_absolute_difference_in_changes_between_members_as_percent_of_their_mean_size": null}, "rev-vdW-DF2 against r²SCAN+rVV10": {"on_each_member's_sign": {"agree": 2, "disagree": 0, "too_close_to_tell": 2}, "on_each_pair's_order": {"agree": 0, "disagree": 0, "too_close_to_tell": 6}, "mean_difference": -0.09, "mean_absolute_difference_as_percent_of_the_mean_size": 276.9, "mean_absolute_difference_in_changes_between_members_as_percent_of_their_mean_size": null}, "RPBE against r²SCAN+rVV10": {"on_each_member's_sign": {"agree": 2, "disagree": 0, "too_close_to_tell": 2}, "on_each_pair's_order": {"agree": 2, "disagree": 0, "too_close_to_tell": 4}, "mean_difference": -0.27, "mean_absolute_difference_as_percent_of_the_mean_size": 830.8, "mean_absolute_difference_in_changes_between_members_as_percent_of_their_mean_size": null}, "ωB97M-V on a cluster against r²SCAN+rVV10": {"on_each_member's_sign": {"agree": 0, "disagree": 1, "too_close_to_tell": 3}, "on_each_pair's_order": {"agree": 1, "disagree": 0, "too_close_to_tell": 5}, "mean_difference": 0.085, "mean_absolute_difference_as_percent_of_the_mean_size": 261.5, "mean_absolute_difference_in_changes_between_members_as_percent_of_their_mean_size": null}}}]}